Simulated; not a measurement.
{"series": "Permittivity and gap: perovskite SrMO₃ with 1 C for M in 8 formula units, stress-free", "what_changes": "M", "about": "These values are gathered from the members' own records, and the series may have further members that aren't given here. A pair of members is compared in the methods that have both. The methods disagree on it if two put it in opposite orders, each by more than any stated margin, and it's otherwise too close to tell if one is within that margin. Signs are counted likewise. A percentage is null where the mean size is within the margin. Agreement between methods doesn't show that they're right.", "quantities": [{"quantity": "1000 over the mean static permittivity", "methods_and_checks": [{"for": ["Hf", "Zr"], "about": "DFT in VASP at 0 K, in small ordered cells, from structures that the learned potential PET-MAD proposed. Each functional has its own relaxations. A ferroelectric cell's permittivity is that of one frozen domain. So a dopant or strain that makes it more polar can lower it here, and yet raise it at room temperature, by bringing the Curie point nearer. No such permittivity has a check against measurements. Of the checks against measurements that bear on such cells, r²SCAN+rVV10 passed 2 and missed 1, as the members' records say. It missed the check of changes with doping and alloying. A doped cell is one arrangement in one shape of cell, either of which can decide the sign of a change."}, {"for": ["Ti"], "about": "DFT in VASP at 0 K, in small ordered cells, from structures that the learned potential PET-MAD proposed. Each functional has its own relaxations. A ferroelectric cell's permittivity is that of one frozen domain. So a dopant or strain that makes it more polar can lower it here, and yet raise it at room temperature, by bringing the Curie point nearer. No such permittivity has a check against measurements. Of the checks against measurements that bear on such cells, r²SCAN+rVV10 passed 2 and missed 3, as the members' records say. It missed the check of changes with doping and alloying. A doped cell is one arrangement in one shape of cell, either of which can decide the sign of a change. Undoped SrTiO₃ is slightly ferroelectric here in r²SCAN+rVV10 and PBEsol, but not in the LDA, so a change that undoes this can raise its permittivity. The real crystal isn't polar even when cold, because of its ions' quantum motion, which is left out here."}], "members": [{"member": "Hf", "note": "By formal charges, its ions' shifts give a polarisation in µC/cm² of 24.3 in r²SCAN+rVV10, 23.9 in PBEsol and 24 in the LDA.", "r²SCAN+rVV10": 43.2, "PBEsol": 39.7, "LDA": 42.8}, {"member": "Ti", "note": "By formal charges, its ions' shifts give a polarisation in µC/cm² of 32.8 in r²SCAN+rVV10, 34 in PBEsol and 31.6 in the LDA. Its own record lists a doubt.", "r²SCAN+rVV10": 9.8, "PBEsol": 9.0, "LDA": 10.8}, {"member": "Zr", "note": "By formal charges, its ions' shifts give a polarisation in µC/cm² of 24 in r²SCAN+rVV10, 23.5 in PBEsol and 23.5 in the LDA.", "r²SCAN+rVV10": 37.0, "PBEsol": 34.4, "LDA": 38.3}], "agreement": {"margin": 0.5, "all methods": {"on_each_member's_sign": {"agree": 3, "disagree": 0}, "on_each_pair's_order": {"agree": 3, "disagree": 0}}, "PBEsol against r²SCAN+rVV10": {"on_each_member's_sign": {"agree": 3, "disagree": 0}, "on_each_pair's_order": {"agree": 3, "disagree": 0}, "mean_difference": -2.3, "mean_absolute_difference_as_percent_of_the_mean_size": 7.7, "mean_absolute_difference_in_changes_between_members_as_percent_of_their_mean_size": 8.1}, "LDA against r²SCAN+rVV10": {"on_each_member's_sign": {"agree": 3, "disagree": 0}, "on_each_pair's_order": {"agree": 3, "disagree": 0}, "mean_difference": 0.633, "mean_absolute_difference_as_percent_of_the_mean_size": 3.0, "mean_absolute_difference_in_changes_between_members_as_percent_of_their_mean_size": 5.1}}}, {"quantity": "the permittivity between fields of ±1 MV/cm along the most polarisable axis", "methods_and_checks": [{"for": ["Hf", "Zr"], "about": "DFT in VASP at 0 K, in small ordered cells, from structures that the learned potential PET-MAD proposed. Each functional has its own relaxations. For such cells it has no check against measurements. A doped cell is one arrangement in one shape of cell, either of which can decide the sign of a change."}, {"for": ["Ti"], "about": "DFT in VASP at 0 K, in small ordered cells, from structures that the learned potential PET-MAD proposed. Each functional has its own relaxations. Of the checks against measurements that bear on such cells, r²SCAN+rVV10 passed none and missed 1, as the members' records say. A doped cell is one arrangement in one shape of cell, either of which can decide the sign of a change."}], "members": [{"member": "Hf", "r²SCAN+rVV10": 24.2, "PBEsol": 26.4, "LDA": 24.5}, {"member": "Ti", "note": "Its own record lists a doubt.", "r²SCAN+rVV10": 105.0, "PBEsol": 114.0, "LDA": 91.1}, {"member": "Zr", "r²SCAN+rVV10": 27.9, "PBEsol": 29.9, "LDA": 27.1}], "agreement": {"margin": 2.7, "all methods": {"on_each_member's_sign": {"agree": 3, "disagree": 0}, "on_each_pair's_order": {"agree": 2, "disagree": 0, "too_close_to_tell": 1}}, "PBEsol against r²SCAN+rVV10": {"on_each_member's_sign": {"agree": 3, "disagree": 0}, "on_each_pair's_order": {"agree": 3, "disagree": 0}, "mean_difference": 4.4, "mean_absolute_difference_as_percent_of_the_mean_size": 8.4, "mean_absolute_difference_in_changes_between_members_as_percent_of_their_mean_size": 8.7}, "LDA against r²SCAN+rVV10": {"on_each_member's_sign": {"agree": 3, "disagree": 0}, "on_each_pair's_order": {"agree": 2, "disagree": 0, "too_close_to_tell": 1}, "mean_difference": -4.8, "mean_absolute_difference_as_percent_of_the_mean_size": 9.5, "mean_absolute_difference_in_changes_between_members_as_percent_of_their_mean_size": 17.6}}}, {"quantity": "the gap, in eV", "methods_and_checks": ["DFT in VASP at 0 K, in small ordered cells, from structures that the learned potential PET-MAD proposed. Each functional has its own relaxations, but for the hybrids and any G₀W₀, which are on the r²SCAN+rVV10 structures. Of the checks against measurements that bear on such cells, HSE06 passed 1 and missed none, as the members' records say. A doped cell is one arrangement in one shape of cell, either of which can decide the sign of a change."], "members": [{"member": "Hf", "r²SCAN+rVV10": 4.84, "PBEsol": 4.26, "LDA": 4.24, "HSE06": 5.93, "dielectric-dependent hybrid": 6.58}, {"member": "Ti", "note": "Its own record lists a doubt.", "r²SCAN+rVV10": 2.51, "PBEsol": 2.14, "LDA": 2.1, "HSE06": 3.66, "dielectric-dependent hybrid": 3.8}, {"member": "Zr", "r²SCAN+rVV10": 4.41, "PBEsol": 3.85, "LDA": 3.88, "HSE06": 5.48, "dielectric-dependent hybrid": 6.05}], "agreement": {"margin": 0.02, "all methods": {"on_each_member's_sign": {"agree": 3, "disagree": 0}, "on_each_pair's_order": {"agree": 3, "disagree": 0}}, "PBEsol against r²SCAN+rVV10": {"on_each_member's_sign": {"agree": 3, "disagree": 0}, "on_each_pair's_order": {"agree": 3, "disagree": 0}, "mean_difference": -0.503, "mean_absolute_difference_as_percent_of_the_mean_size": 12.8, "mean_absolute_difference_in_changes_between_members_as_percent_of_their_mean_size": 9.0}, "LDA against r²SCAN+rVV10": {"on_each_member's_sign": {"agree": 3, "disagree": 0}, "on_each_pair's_order": {"agree": 3, "disagree": 0}, "mean_difference": -0.513, "mean_absolute_difference_as_percent_of_the_mean_size": 13.1, "mean_absolute_difference_in_changes_between_members_as_percent_of_their_mean_size": 8.2}, "HSE06 against r²SCAN+rVV10": {"on_each_member's_sign": {"agree": 3, "disagree": 0}, "on_each_pair's_order": {"agree": 3, "disagree": 0}, "mean_difference": 1.1, "mean_absolute_difference_as_percent_of_the_mean_size": 28.1, "mean_absolute_difference_in_changes_between_members_as_percent_of_their_mean_size": 3.4}, "dielectric-dependent hybrid against r²SCAN+rVV10": {"on_each_member's_sign": {"agree": 3, "disagree": 0}, "on_each_pair's_order": {"agree": 3, "disagree": 0}, "mean_difference": 1.56, "mean_absolute_difference_as_percent_of_the_mean_size": 39.7, "mean_absolute_difference_in_changes_between_members_as_percent_of_their_mean_size": 19.3}}}]}